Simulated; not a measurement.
{"formula": "VO(SeO3)·H2O", "space_group": "P-1", "property": "Bader charges", "method": {"name": "r²SCAN+U+rVV10 (U = 1 eV on V), with Bader's analysis of the density", "program": "our DFT code", "known_error": "In our tests on over 100 crystals, our DFT code's and VASP's mean charges of an element differed by 0.01 e in the median, and by about 0.3 e at most, in perchlorates, where our DFT code's match a calculation with all the electrons."}, "notes": ["Sites are numbered by element in the order of the structure's list, and are given only where an element's atoms differ by 0.05 e or more.", "A Bader charge is not an oxidation state: in a salt it's usually smaller, and in an alloy it also counts how the atoms share the space.", "Our own script averages the atoms' charges, and gives any maximum of the density on a bond between two like atoms of a non-metal or metalloid to those atoms.", "The remaining notes are on the crystal's structure and ground state.", "r²SCAN+U+rVV10 can choose the wrong magnetic order, or give one to a crystal that really has none.", "A U can give moments to a compound with one d electron that really has none, as it does the metal SrVO₃, and VO₂, whose ions really pair."], "caution": "The crystal's structure or ground state is in some doubt; see the notes after the results.", "values": {"mean_charges_e": {"V": 2.15, "H": 0.64, "Se": 2.13, "O": -1.11}, "charges_of_unlike_sites_e": {"O1": -0.85, "O2": -1.16, "O3": -1.15, "O4": -1.25, "O5": -1.14}, "mean_basin_volumes_Å3": {"V": 7.3, "H": 1.9, "Se": 14.5, "O": 14.1}}, "structure": {"cell": {"a": 5.813, "b": 6.063, "c": 6.291, "alpha": 93.62, "beta": 101.24, "gamma": 116.15}, "sites": [["V", "2i", 0.2273, 0.2092, 0.1891], ["H", "2i", 0.312, 0.7973, 0.0496], ["H", "2i", 0.4777, 0.8892, 0.2939], ["Se", "2i", 0.1522, 0.308, 0.6596], ["O", "2i", 0.1105, 0.4016, 0.2103], ["O", "2i", 0.1273, 0.1111, 0.8585], ["O", "2i", 0.307, 0.1918, 0.5129], ["O", "2i", 0.3611, 0.92, 0.1788], ["O", "2i", 0.3976, 0.5776, 0.8065]], "relaxed_in": "r²SCAN+U+rVV10 (U = 1 eV on V)", "starting_structure": "a calculated one from the Materials Project"}, "ground_state": {"method": "r²SCAN+U+rVV10", "program": "our DFT code", "energy_above_hull_meV_per_atom": 7, "magnetic_order": "antiferromagnetic", "kind_of_order_is_decided_in_this_method": false}, "notes_on_the_results": {"notes": ["The remaining notes are on the crystal's structure and ground state.", "The magnetic order is undecided, since the lowest states are too close to rank with confidence.", "The gap depends on the order: in r²SCAN+U+rVV10 and on the same k-points, another state, with a net moment of 1.0 μB per formula unit, has a gap that is 0.19 eV narrower."]}, "run_times": {"this_property": ["Our DFT code, r²SCAN+U+rVV10 single point with Bader charges (36 atoms, 108 k-points, spin-polarised): 2.1 min on 16 vCPUs (AMD EPYC)."]}}